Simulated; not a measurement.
{"formula": "TiFe5Al4", "space_group": "P4/mmm", "property": "orbital make-up of the electronic states", "method": {"name": "r²SCAN, with Löwdin's projections of the states", "program": "our DFT code", "known_error": "In our tests on 61 crystals, our DFT code and VASP agreed within 0.05 eV on a centre and 1 point on a share nine times in ten, but another choice of orbitals often changes a share by 10 to 60% of itself, and typically moves a centre by 0.1 eV, or by 0.3 for an early metal's d and 0.7 for a metal's p."}, "notes": ["Our DFT code projects the states on free atoms' orbitals, made orthogonal by Löwdin's method, and our own script averages over energy, so counts and shares are approximate.", "A shell's centre is the mean energy of the middle 80% of its filled states, over all its element's atoms, and its marks are the means around their 10% and 90% points. Its count includes its share of the bonds, so a formally empty shell has one too.", "Energies are from the Fermi level, and states are counted down to −12 eV, or −17 for Ti 3d and Al 3p. A shell may have gaps between its marks, so its centre is a mean and needn't be a level. Weight in a distant band can pull a mark far out, and the centre too.", "Densities of states are of both spins, and are converged to about 5%, except beside narrow peaks and in dips. Those at the Fermi level are averaged over about 0.1 eV, so beside a steep edge they take in its tail.", "The rest of the states lies in shells that aren't named, such as most elements' outer s, or in no orbital, as between the atoms. Most metals' empty p shells aren't projected on, so their neighbours' counts and shares take in part of that weight.", "The remaining notes are on the crystal's structure and ground state.", "r²SCAN puts the magnetic metals Cr, Fe and Co too low in energy beside many of their compounds, so one that has been made can seem unstable, most of all where that element is among its competing phases.", "r²SCAN can give a metal moments that are too large, or that the real one lacks, and can choose the wrong order."], "caution": "The crystal's structure or ground state is in some doubt; see the notes after the results.", "structure": {"cell": {"a": 2.899, "c": 14.737}, "sites": [["Ti", "1a", 0, 0, 0], ["Fe", "1d", 0.5, 0.5, 0.5], ["Fe", "2h", 0.5, 0.5, 0.0987], ["Fe", "2h", 0.5, 0.5, 0.2971], ["Al", "2g", 0, 0, 0.1918], ["Al", "2g", 0, 0, 0.3988]], "relaxed_in": "r²SCAN", "starting_structure": "a calculated one from the Alexandria database"}, "values": {"filled_shells": {"Ti 3d": {"electrons_per_atom": 2.9, "centre_eV": -2.02, "lower_mark_eV": -3.6, "upper_mark_eV": -0.9}, "Fe 3d": {"electrons_per_atom": 7.0, "centre_eV": -2.0, "lower_mark_eV": -4.0, "upper_mark_eV": -0.5}, "Al 3p": {"electrons_per_atom": 2.4, "centre_eV": -3.91, "lower_mark_eV": -7.6, "upper_mark_eV": -1.2}}, "states_at_the_fermi_level_per_eV_per_atom": 0.5, "mean_states_per_eV_per_atom_in_ranges_from_the_fermi_level": {"−1.5 to 0 eV": 1.14, "−0.3 to 0 eV": 0.65, "0 to 0.3 eV": 0.51, "0 to 1.5 eV": 0.56}, "shares_at_the_fermi_level_percent": {"Fe 3d": 77, "Al 3p": 10, "Ti 3d": 3, "the rest": 10}, "states_at_the_fermi_level_per_eV_per_atom_of_its_element": {"Ti 3d": 0.13, "Fe 3d": 0.77, "Al 3p": 0.12}}, "ground_state": {"method": "r²SCAN", "program": "our DFT code", "energy_above_hull_meV_per_atom": 91, "magnetic_order": "antiferromagnetic"}, "notes_on_the_results": {"notes": ["Within 1.5 eV of the Fermi level the density of states, per eV and atom and averaged over about 0.1 eV, is highest (1.54) at −0.90 eV. Within 1.5 eV of the Fermi level it is lowest (0.45) at +0.95 eV.", "The remaining notes are on the crystal's structure and ground state.", "In its magnetic order, a distortion strains the crystal by up to 1.7%, which is averaged out in the structure that is given."]}, "run_times": {"this_property": ["Our DFT code, r²SCAN single point with density of states (20 atoms, 216 k-points, 1,265-point k-mesh for the density of states, spin-polarised): 2.2 min on 16 vCPUs (AMD EPYC)."]}}